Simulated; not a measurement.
{"formula": "ScAgSn", "space_group": "P6_3mc", "property": "optical response and colour of a metal", "method": {"name": "r²SCAN", "program": "dft", "known_error": "In our tests on 21 metals, its reflectance near 633 nm missed the measured one by 4 percentage points in the median, but by 19 to 28 in copper, TiN and AuAl₂, and in an earlier test by 38 in VN."}, "notes": ["The spectrum is that of independent particles, without local fields or spin–orbit coupling. The free electrons' damping isn't calculated, but taken as 0.1 eV. The transitions between bands are smeared by 0.1 eV, and their lifetimes, which would smooth peaks and dips, are left out.", "A reflectance is a flat surface's at normal incidence, and the colour is that of its mirror reflection in daylight. They and ε are means over polarisations. The film is free-standing and has that mean ε, and the sunlight is AM1.5G. The sphere is far smaller than the wavelength, and a value for a range is a mean over photon energy.", "r²SCAN puts the filled d bands of Ag too high, so any transitions from them begin too low, in a true metal by some tenths of an eV.", "The lowest plasmon is taken as the first energy at which ε₁ rises through zero with an ε₂ under 2, or under 5 if that zero is sharp. The strongest peak of energy loss can lie far higher. Over 8 eV ε₁ often grazes zero, so the plasmon can be many eV wide, and another zero could have counted. Its energy hasn't been tested against measurement."], "structure": {"cell": {"a": 4.585, "c": 7.086}, "sites": [["Sc", "2a", 0, 0, 0], ["Ag", "2b", "1/3", "2/3", 0.1778], ["Sn", "2b", "1/3", "2/3", 0.7787]], "relaxed_in": "r²SCAN", "starting_structure": "a calculated one from the Open Quantum Materials Database"}, "values": {"unscreened_plasma_energy_of_free_electrons_eV": 1.83, "least_unscreened_plasma_energy_over_polarisations_eV": 1.32, "polarisation_of_plasmon_and_onset": "across c", "lowest_plasmon_eV": 12.77, "interband_onset_eV": null, "reflectance_percent": {"450 nm": 48, "550 nm": 51, "633 nm": 58, "650 nm": 58}, "permittivity_at_633_nm": {"ε1": 2.2, "ε2": 28}, "interband_ε2": {"0.5 eV": 4.2, "0.75 eV": 21, "1 eV": 18, "1.25 eV": 16, "1.5 eV": 24, "2 eV": 26, "3 eV": 14, "5 eV": 7.1}, "colour_CIELAB": {"L*": 77, "a*": 3, "b*": 4, "C*": 5}, "sunlight_absorbed_by_an_opaque_piece_percent": 49, "daylight_through_a_10_nm_film_percent": 22, "width_of_hyperbolic_range_eV": 0.0, "absorption_of_a_small_sphere_in_water_um2_per_um3": {"400 to 700 nm": 13, "700 to 1350 nm": 3.0}, "mean_interband_ε2_from_800_to_2500_nm": 17}, "ground_state": {"method": "r²SCAN", "program": "dft", "energy_above_hull_meV_per_atom": 0, "magnetic_order": "none"}, "notes_on_the_results": {"notes": ["The free electrons' plasma energy is 1.83 eV (2.0 across c and 1.3 along c). The plasmon is given for light polarised across c, where the crystal conducts best. That polarisation's ε₁ first rises through zero at 0.35 eV, but with an ε₂ of 15 that is too damped to count as a plasmon. The lowest zero that is sharp, or has little loss, is the plasmon at 12.77 eV.", "Up to 8 eV, the mean ε₂ of the transitions between bands has local peaks of 21 at 0.9 eV, 33 at 1.8 eV and 16 at 4.2 eV. For light polarised across c, the ε₂ of the transitions between bands is already over 1 at 0.3 eV, the lowest energy that is looked at, so no onset is given. A clear window, in which it stays under 1 just above the plasmon, is looked for only where the plasmon lies under 5 eV.", "At 633 nm, by axis, ε is 5.8 + 26i across c and −4.9 + 34i along c. Depending on the polarisation, it reflects 55% across c and 64% along c, a contrast of 9 points.", "The absorption of a small sphere of it in water has no strong, clear peak between 0.5 and 5 eV, but rises to 73 μm² per μm³ by 5 eV. The sphere's plasmon needs ε₁ near −3.5 and a small ε₂.", "From 1.90 eV to 2.67 eV, ε₁ is negative for one polarisation and positive for another, and that is the widest of several such stretches. But to count as hyperbolic it has to be larger in size than ε₂ in both, and no such range is 0.05 eV wide. Within that stretch it comes nearest at 2.08 eV, where ε is 4.1 + 21i across c and −4.6 + 24i along c."]}, "run_times": {"this_property": ["r²SCAN single point with independent-particle optics (6 atoms, 600 k-points, 93 bands, k·p interpolation between the k-points): 52 s on 4 vCPUs (AMD EPYC)."]}}